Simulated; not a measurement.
{"fragment": "Al(Me-amd)I2", "formula": "AlC4H9N2I2", "abbreviations": {"Me-amd": "N,N'-dimethylacetamidinate, C4H9N2"}, "face": "θ-CuAl₂(101)", "about": "Part of a network of reactions for the thermal atomic layer deposition of CuAl2 on itself. The slab was cut from the crystal at rev-vdW-DF2's lattice (a = 6.044, c = 4.870 Å), and is 6.3 Å thick, with its lowest 42% of atoms held and Al and Cu outermost. In rev-vdW-DF2 its surface energy is 20% above that of the lowest face that was tried, (001), at chemical potentials midway between those of the film's equilibria with its two neighbouring solids. In rev-vdW-DF2's tests of this slab with Cl, CO and an adatom, a finer k-mesh than the energies' moved an energy of adsorption by up to 0.03 eV (2.5%), a wider cell (where the site was the same) by 0.01 eV (1.1%), and more held layers by 0.11 eV (10.4%), where the percentages are of those energies' mean size. By rev-vdW-DF2's static energies this ending would take up more Al even at the film's Al-poor limit, so a lone fragment here binds to a face that would probably be partly covered. The film is taken to be this form of the crystal, though it may grow in another, or be amorphous.", "method": "Plane-wave PAW DFT. rev-vdW-DF2 made the structures and vibrations, from starts that learned potentials proposed, and r²SCAN+rVV10, optB88-vdW and RPBE are single points on those structures. optB88-vdW is close kin to rev-vdW-DF2, so their agreement shows little, and RPBE has no dispersion, so it binds large fragments too weakly. A star marks what is adsorbed. Each fragment is alone in its cell on a clean face, where a film that grows is crowded and rough. Energies are electronic, with no zero-point energy unless they say so. The slab is Al48Cu24, with its lowest 30 atoms held, in a cell of 1.41 nm² by 25 Å, with a dipole correction. Its k-mesh is 2×2 shifted for structures and 3×3 shifted for energies, which are extrapolated from a Gaussian smearing of 0.2 eV. Each energy had a search for lower electronic states. rev-vdW-DF2's also tested for a magnet, and the other methods have spin only where it found one. Free molecules and solids were relaxed in rev-vdW-DF2 too, in cells and meshes of their own, and each method has one cutoff for them and the slab. Atoms count as bonded within 1.22 times the sum of their covalent radii plus 0.1 Å, and hollows of different stacking aren't told apart. Wavenumbers are with the slab held still, so by the reduced mass the stretch of a bond to one of its atoms is too low, by up to about half where that atom is much the lighter.", "search": "The learned potential PET-MAD relaxed 112 starts, which were made by docking it at random sites. It then tried 96 changes to the lowest. Another learned potential relaxed 144 more starts. DFT relaxed 5 of the proposed structures.", "known_errors": ["Against 9 binding energies of H, O and small molecules on Ru, Rh and Ir, derived from measurements, the mean absolute error was 0.33 eV (29% of the mean size) in rev-vdW-DF2, 0.49 (43%) in r²SCAN+rVV10, 0.33 (29%) in optB88-vdW and 0.29 (25%) in RPBE. In rev-vdW-DF2, all of them were too strong. RPBE's error is mostly that of NH₃ and two alkanes, which it binds too weakly or not at all. In rev-vdW-DF2, 7 differences between them of over 0.2 eV (0.61 on average) were 25% off, and 100% had the right sign. So rev-vdW-DF2 missed our pass mark (0.2 eV and 25%, with differences under 50% off and 85% right in sign). Trends between faces are barely tested. No measured case had a halogen, a precursor or a large ligand, or was on Mo or a compound.", "In all 26 whole reactions that were checked against tabulated enthalpies (of metal halides, carbonyls and RuO₄), all four methods put the way from the gaseous precursor to the film too far uphill, by a mean 1.6 to 1.9 eV a molecule (47% to 57% of the mean size). Their spread doesn't show this error, and how it's shared among the steps is unknown.", "A random 75 early fragments were searched again, about three times as hard and from another seed. In rev-vdW-DF2 that found a state over 0.1 eV lower (3% of a mean formation energy) in 6 of them, by at most 0.8 eV. The larger ones among them had had about 50 to 65 starts on PET-MAD, where later ones have 112."], "first_starts_that_became_something_else_on_PET-MAD": {"Al(Me-amd)I* + I*": 60, "Al(Me-amd)* + 2 I*": 2}, "adsorption_energy_eV": {"reaction": "Al(Me-amd)I2(g) → Al(Me-amd)I2*", "rev-vdW-DF2": -1.74, "r²SCAN+rVV10": -1.94, "optB88-vdW": -1.82, "RPBE": -0.08, "range": "1.86 eV, 133% of their mean size (0.20 eV without RPBE)", "signs": "agree"}, "formation_energy_eV": {"reaction": "Al(solid) + 4 CH4(g) + 2 NH3(g) + 2 HI(g) → Al(Me-amd)I2* + 7.5 H2(g)", "rev-vdW-DF2": -0.55, "r²SCAN+rVV10": -0.32, "optB88-vdW": -0.96, "RPBE": 2.14, "range": "3.10 eV, 312% of their mean size (0.64 eV without RPBE)", "signs": "differ, but only by RPBE's"}, "desorption": {"about": "Whole, by detailed balance with an ideal gas, assuming that every collision sticks with no barrier, on 15 sites a nm². It may react sooner. The adsorbate's atoms vibrate harmonically on a rigid slab, with imaginary modes and those under 50 cm⁻¹ raised to that, which understates the entropy of what is loosely bound.", "°C": [200, 300, 400], "rev-vdW-DF2_zero_point_change_on_adsorbing_eV": 0.03, "free_energy_of_adsorption_at_10_Pa_eV": {"rev-vdW-DF2": [-0.15, 0.17, 0.48], "r²SCAN+rVV10": [-0.36, -0.04, 0.28], "optB88-vdW": [-0.24, 0.08, 0.4]}, "log10_rate_constant_per_s": {"rev-vdW-DF2": [2.0, 5.0, 7.2], "r²SCAN+rVV10": [-0.2, 3.2, 5.6], "optB88-vdW": [1.1, 4.3, 6.5], "range": [2.2, 1.8, 1.6]}, "unbound_at_this_structure_or_too_weakly_bound_for_a_rate_in": ["RPBE"]}, "in_rev-vdW-DF2": {"bonded": "Al to 1 Al and 1 Cu; N to 1 Al; I to 1 Al", "bonds_to_the_slab_Å": {"Al1–Cu(s)": [2.38], "Al1–Al(s)": [3.09], "N12–Al(s)": [1.93], "I18–Al(s)": [3.0]}, "own_bonds_Å": {"Al1–N6": 1.96, "C2–N6": 1.47, "N6–C7": 1.33, "C7–C8": 1.5, "C7–N12": 1.35, "N12–C13": 1.47, "Al1–I17": 2.58, "Al1–I18": 2.69}, "bader_charge_e": -0.34, "bader_charges_e": {"Al1": 1.99, "C2": 0.32, "N6": -1.38, "C7": 1.01, "C8": 0.01, "N12": -1.39, "C13": 0.3, "I17": -0.72, "I18": -0.7}, "work_function_eV": {"clean": 4.6, "with_it": 4.25}, "d_band_centre_of_the_bonded_atoms_when_clean_eV": -3.3, "largest_move_of_a_slab_atom_Å": 0.41, "wavenumbers_cm-1": "19 24 31 44 58 61 73 91 93 105 114 152 181 201 215 235 259 281 329 337 384 423 517 547 640 825 957 996 1026 1080 1088 1110 1139 1148 1343 1358 1390 1404 1416 1432 1434 1442 1448 1459 1501 2902 2921 2948 2971 2989 2998 3004 3040 3083", "poses_and_their_eV_above_it_on_the_structures_mesh": [["Al to 2 Al and 1 Cu; N to 1 Al; I to 1 Al", -0.02], ["Al to 1 Al and 1 Cu; N to 1 Al; I to 1 Al", 0.0]], "structure_Å": "Al1 0.00 0.00 1.91; C2 -0.33 -2.73 3.17; H3 0.00 -3.77 3.02; H4 -1.34 -2.64 2.75; H5 -0.40 -2.53 4.25; N6 0.55 -1.78 2.49; C7 1.87 -1.95 2.61; C8 2.43 -2.92 3.61; H9 2.16 -3.95 3.30; H10 2.01 -2.75 4.61; H11 3.52 -2.87 3.66; N12 2.68 -1.23 1.81; C13 4.04 -0.91 2.28; H14 4.44 -0.09 1.67; H15 4.01 -0.55 3.32; H16 4.73 -1.76 2.20; I17 1.07 1.60 3.62; I18 -2.62 0.00 2.54; Cu(s) 0.34 0.63 -0.35; Al(s) 2.25 -0.84 -0.03; Al(s) -3.87 -1.05 0.03"}, "run_times": ["a search for a fragment's poses with the learned potential PET-MAD (90 atoms): 701 s on 16 vCPUs (AMD EPYC).", "relaxations with a learned potential, and not DFT (90 atoms): 32 s on one shared H100.", "rev-vdW-DF2 relaxation of a slab, 6 runs (72 to 90 atoms): 53 to 596 s each on 16 vCPUs (AMD EPYC, Intel Xeon).", "rev-vdW-DF2 single point on a slab, with a search for lower electronic states, 4 runs (72 to 90 atoms): 18 to 499 s each on 16 vCPUs (AMD EPYC, Intel Xeon).", "r²SCAN+rVV10 single point on a slab, with a search for lower electronic states, 2 runs (72 to 90 atoms): 292 to 322 s each on 16 vCPUs (Intel Xeon).", "optB88-vdW single point on a slab, with a search for lower electronic states, 2 runs (72 to 90 atoms): 32 to 148 s each on 16 vCPUs (Intel Xeon).", "RPBE single point on a slab, with a search for lower electronic states, 2 runs (72 to 90 atoms): 27 to 35 s each on 16 vCPUs (AMD EPYC).", "rev-vdW-DF2 force constants of an adsorbate by finite differences in the DFT code, 3 runs (90 atoms): 469 to 752 s each on 16 vCPUs (AMD EPYC, Intel Xeon)."]}